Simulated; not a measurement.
{"film": "amorphous In–Ga–Zn oxide (In:Ga:Zn = 3:1:1)", "defect": "an oxygen vacancy", "method": "Plane-wave PAW DFT in VASP 6.6.1, with the potentials In_d, Ga_d_GW, Zn, O and H, at 450 eV, in a periodic amorphous cell of about 72 metal atoms, made self-consistent at the one k-point (¼, ¼, ¼). Each run begins with a rough one in PBEsol, which in a charged cell gives a BRMIX warning, as it starts from neutral atoms. Every run is a single point at a structure that r²SCAN relaxed in our DFT code, in a cell that a learned potential had quenched. A defect's structure is a minimum from a search about one site. It needn't be the lowest there, nor its charge the stable one. The cell has one defect for about 100 O, and a uniform background cancels any charge. Its O are matched to the perfect film's by the least movement, which also names any vacant site, and a distance from the defect is from the nearest of that site and its H. r²SCAN and LAK are meta-GGAs, and HSE06 is a screened hybrid. A hyperfine coupling, as ESR or ENDOR sees it, is between the cell's one unpaired electron and a nucleus, with the atoms at rest, scalar relativity and no spin–orbit coupling. It has an isotropic (Fermi contact) part and a dipolar one, and its principal values include both. The core's polarisation is included for O, and left out for the metals. The nuclear g-factors are 5.586 for ¹H, −0.758 for ¹⁷O, 1.231 for ¹¹⁵In, 1.344 for ⁶⁹Ga and 0.350 for ⁶⁷Zn, from PySCF's table. An atom's spin is that within its own sphere, so the atoms' spins add up to less than one, and H's small sphere holds only about 37% of a neutral H atom's. The spread is the share of the atoms over which the spin lies, by the participation ratio of their spins' sizes. The pattern's standard deviation is that in field of all the ESR lines together, resolved splittings included, from the couplings of all the cell's In, Ga and H, taken as those isotopes, over all directions, at a g of 2 and in a much greater field. It isn't one line's width, and where one nucleus gives most of it, ESR may see separate lines. In, Ga and Zn count as bonded to O within 2.65, 2.35 and 2.5 Å, and to H within 2.45, 2.2 and 2.25, and H to O within 1.3.", "film's_making": "The film is modelled by 8 cubic, periodic and stoichiometric cells of 168 atoms, with no surface and no hydrogen of their own. A learned potential cooled each from a melt, at 10 K/ps from 1,900 to 700 K, at no pressure. r²SCAN relaxed the cells to zero pressure, though a cube keeps a shear stress of about 1 GPa, and aged them: it put a vacancy (neutral, and +2) or a proton at each O, or a hydride beside each metal atom, relaxed, undid that and relaxed again, and kept any form that was over 0.04 eV lower with no O–O or metal–metal bond. A wider search can still find lower ones. A sputtered or ALD film isn't made so, and its structure may differ.", "known_errors": "Such a form is almost never the stable one, and many sites have none. Of about 2,100, 99% lay over the mean of the two neighbouring charges in HSE06, and a neutral H atom by 1.7 to 3.2 eV. In eight small radicals in r²SCAN, each element's largest principal values were on average within 3% of those of PySCF with all electrons. In another, whose spin lies in a p orbital of O, r²SCAN's isotropic part there was 50% too large, and HSE06's 4%. At a Zn with spin in its d shell, the core's term that is left out can exceed the isotropic coupling. In six defects' cells in r²SCAN, four k-points moved the largest isotropic coupling by at most 3%, though in three the gap closed, so a larger cell, which wasn't tried, might not hold the electron so. LAK's and HSE06's values are at r²SCAN's structure, and would differ at their own. No second code has repeated a film.", "lab_check": "Against the largest principal values at ten nuclei, of interstitial Zn in ZnSe, H in CaF₂, muonium in MgO and the radicals ZnH, GaO and InO, HSE06's median miss was 5%, with eight within 30%, which passes our bars of 15% and three quarters. r²SCAN's was 5%, and LAK's 6%. But the only Ga and In among them, in GaO and InO, were 46 and 68% too small in HSE06, 30 and 44% in r²SCAN, and 10 and 12% in LAK. We found no measured coupling of a vacancy, or in a film.", "series": "Hyperfine couplings: oxygen vacancies in amorphous In–Ga–Zn oxide (In:Ga:Zn = 3:1:1)", "cell": {"name": "cell 2, site 160", "atoms_with_no_defect": "In42 Ga14 Zn14 O98", "side_Å": 12.91, "film's_density_g/cm³": 6.27}, "charge": "+1", "metals_about_the_vacant_site_in_the_perfect_film": "In3", "atoms_within_4_Å_of_the_defect_or_described_below,_by_their_numbers_in_this_cell,_xyz_in_Å": "the vacant site: 0.00 0.00 0.00; In 31: -0.43 -1.89 -0.75; In 2: -0.92 0.55 1.83; In 14: 2.10 0.15 -0.42; O 113: 0.53 -0.86 2.49; O 137: 1.52 -1.76 -1.40; O 116: -1.96 2.01 0.67; O 90: 1.55 0.98 -2.38; O 111: -0.81 -1.13 -2.69; O 112: -2.22 -2.52 0.00; O 100: 0.85 3.28 0.51; O 155: -3.01 0.27 -1.65; O 145: 3.17 -0.11 1.40; Ga 53: -1.74 0.39 -3.02; O 82: -2.19 -0.84 2.78; In 11: 1.20 -0.82 -3.53; O 88: 3.27 2.08 -0.27; O 92: -0.49 1.94 3.33; O 166: -1.24 2.13 -3.13; In 28: 2.09 0.19 3.48", "electrons": "one more than O²⁻, OH⁻, H⁻ and H₂ need", "spin's_spread": {"r²SCAN": 0.078, "LAK": 0.074, "HSE06": 0.069}, "atom_with_the_most_spin_in_its_sphere": {"r²SCAN": "In 31", "LAK": "In 31", "HSE06": "In 31"}, "nuclei,_which_are_any_H_and_the_atoms_with_the_most_spin_or_contact_density": [{"nucleus": "¹¹⁵In of atom 31", "neighbours": "O at 2.04, 2.07, 2.12 and 2.14 Å; nearest metal In at 3.26 Å", "from_the_defect_Å": 2.08, "in_the_perfect_film": "O at 2.07, 2.07, 2.10, 2.11 and 2.16 Å; nearest metal In at 3.21 Å", "moved_from_there_Å": 0.08, "spin_in_s,_p_and_d": {"r²SCAN": "0.039 0.035 0.013", "LAK": "0.039 0.038 0.012", "HSE06": "0.045 0.036 0.013"}, "isotropic_coupling_MHz": {"r²SCAN": 1172, "LAK": 1148, "HSE06": 1261}, "principal_values_MHz": {"r²SCAN": [1126, 1134, 1255], "LAK": [1098, 1105, 1241], "HSE06": [1213, 1219, 1352]}}, {"nucleus": "¹⁷O of atom 137", "neighbours_(and_how_many_O_each_metal_has)": "In at 2.07 Å (4 O), In at 2.22 Å (5 O), In at 2.25 Å (6 O), In at 2.35 Å (6 O)", "from_the_defect_Å": 2.72, "in_the_perfect_film": "In at 2.10 Å (5 O), In at 2.16 Å (6 O), In at 2.23 Å (6 O), In at 2.35 Å (6 O)", "moved_from_there_Å": 0.18, "spin_in_s,_p_and_d": {"r²SCAN": "0.007 0.074 0.000", "LAK": "0.007 0.078 0.000", "HSE06": "0.008 0.076 0.000"}, "isotropic_coupling_MHz": {"r²SCAN": -63.2, "LAK": -65.7, "HSE06": -68.1}, "principal_values_MHz": {"r²SCAN": [-47.8, -49.0, -92.9], "LAK": [-51.1, -51.9, -94.0], "HSE06": [-51.5, -53.1, -99.6]}}, {"nucleus": "¹⁷O of atom 113", "neighbours_(and_how_many_O_each_metal_has)": "In at 2.11 Å (6 O), In at 2.13 Å (4 O), In at 2.26 Å (5 O)", "from_the_defect_Å": 2.68, "in_the_perfect_film": "In at 2.06 Å (6 O), In at 2.15 Å (5 O), In at 2.19 Å (5 O)", "moved_from_there_Å": 0.17, "spin_in_s,_p_and_d": {"r²SCAN": "0.008 0.072 0.000", "LAK": "0.009 0.079 0.000", "HSE06": "0.009 0.068 0.000"}, "isotropic_coupling_MHz": {"r²SCAN": -72, "LAK": -76, "HSE06": -73}, "principal_values_MHz": {"r²SCAN": [-58, -59, -100], "LAK": [-61, -62, -104], "HSE06": [-59, -60, -102]}}, {"nucleus": "¹¹⁵In of atom 14", "neighbours": "O at 2.12, 2.13, 2.19, 2.22 and 2.26 Å; nearest metal Ga at 2.98 Å", "from_the_defect_Å": 2.14, "in_the_perfect_film": "O at 2.08, 2.14, 2.18, 2.24, 2.28 and 2.35 Å; nearest metal Ga at 3.01 Å", "moved_from_there_Å": 0.08, "spin_in_s,_p_and_d": {"r²SCAN": "0.025 0.023 0.006", "LAK": "0.025 0.024 0.006", "HSE06": "0.028 0.023 0.006"}, "isotropic_coupling_MHz": {"r²SCAN": 744, "LAK": 663, "HSE06": 783}, "principal_values_MHz": {"r²SCAN": [714, 717, 802], "LAK": [630, 633, 725], "HSE06": [751, 754, 845]}}, {"nucleus": "¹¹⁵In of atom 2", "neighbours": "O at 2.09, 2.11, 2.13 and 2.13 Å; nearest metal Ga at 3.39 Å", "from_the_defect_Å": 2.12, "in_the_perfect_film": "O at 2.07, 2.10, 2.12, 2.19 and 2.22 Å; nearest metal Ga at 3.40 Å", "moved_from_there_Å": 0.06, "spin_in_s,_p_and_d": {"r²SCAN": "0.018 0.018 0.008", "LAK": "0.016 0.017 0.008", "HSE06": "0.020 0.018 0.008"}, "isotropic_coupling_MHz": {"r²SCAN": 544, "LAK": 448, "HSE06": 545}, "principal_values_MHz": {"r²SCAN": [519, 524, 590], "LAK": [421, 426, 496], "HSE06": [519, 523, 594]}}, {"nucleus": "¹¹⁵In of atom 28", "neighbours": "O at 2.11, 2.16, 2.25, 2.26, 2.35 and 2.36 Å; nearest metal In at 3.04 Å", "from_the_defect_Å": 4.06, "in_the_perfect_film": "O at 2.06, 2.14, 2.27, 2.28, 2.35 and 2.37 Å; nearest metal In at 3.04 Å", "moved_from_there_Å": 0.04, "spin_in_s,_p_and_d": {"r²SCAN": "0.002 0.001 0.000", "LAK": "0.002 0.001 0.000", "HSE06": "0.003 0.001 0.000"}, "isotropic_coupling_MHz": {"r²SCAN": 73.6, "LAK": 55.7, "HSE06": 72.8}, "principal_values_MHz": {"r²SCAN": [71.4, 71.6, 77.8], "LAK": [53.5, 53.7, 59.9], "HSE06": [70.6, 70.8, 77.1]}}], "ESR_pattern's_standard_deviation_mT": {"whole": {"r²SCAN": 153.8, "LAK": 144.2, "HSE06": 163.0}, "without_the_nucleus_that_adds_most": {"r²SCAN": 95.7, "LAK": 82.9, "HSE06": 98.9}}, "run_times": ["r²SCAN single point with spin, and hyperfine couplings, in VASP (167 atoms): 1,701 s on 16 vCPUs (Intel Xeon).", "LAK single point with spin, and hyperfine couplings, in VASP (167 atoms): 3,502 s on 16 vCPUs (AMD EPYC).", "HSE06 single point with spin, and hyperfine couplings, in VASP (167 atoms): 4,133 s on 32 vCPUs (AMD EPYC)."]}